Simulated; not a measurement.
{"formula": "Mg15Co", "space_group": "P-6m2", "property": "relaxed structure and formation energy", "method": {"name": "r²SCAN", "program": "dft", "known_error": "On magnetic metals in our tests, it missed measured formation enthalpies by 0.08 eV per atom and volumes by 2% on average. Its competing phases and elements may have used any of our builds. Put on one zero, their energies agreed within 0.13 meV per atom in nine of ten, but about one magnetic run in fifty ended in another state."}, "notes": ["A learned potential took the relaxation's first steps, and DFT finished it. No distortion of lower symmetry was looked for, except any that an order of spins or orbitals brings, so the crystal may be unstable against one.", "The hull is built from a list of measured and predicted phases of these elements, in the same method. Most of those were relaxed by a learned potential and then loosely by DFT, which in a few left the potential's cell as it was.", "In our tests the cohesive energies of 22 transition metals missed by 0.4 eV per atom on average, and a compound carries its elements' errors in proportion.", "The states at the Fermi level are averaged over about 0.1 eV.", "A label such as Mg1 counts that element's sites, in the structure's order.", "The formation energy is relative to hcp Mg and ferromagnetic fcc Co (lower in r²SCAN than its usual form).", "Our list of phases has no other structure of this formula, so none was compared.", "The relaxed crystal is itself among the listed phases, one from the Materials Project.", "r²SCAN puts the magnetic metals Cr, Fe and Co too low in energy beside many of their compounds, so one that has been made can seem unstable, most of all where that element is among its competing phases. In our tests, the formation energies of CoSb, Co₂P, Zr₂Co, HfCo₂, FeGe, FeSi and Cr₃Si lay about 0.1 to 0.2 eV per atom above measured ones, but those of Pt's alloys with Cr or Fe (CrPt₃, FePt, FePt₃ and Fe₃Pt) lay about as far below.", "r²SCAN can give a metal moments that are too large, or that the real one lacks, and can choose the wrong order."], "caution": "Some of these results are doubtful; see the notes after them.", "values": {"formation_energy_eV_per_atom": 0.064, "energy_above_hull_meV_per_atom": 64, "cohesive_energy_eV_per_atom": 1.83, "band_gap_eV": 0.0, "states_at_fermi_level_per_eV_per_atom": 0.35, "unenhanced_sommerfeld_coefficient_mJ_per_K2_per_mol_of_atoms": 0.82, "density_g_per_cm3": 2.04, "volume_Å3_per_atom": 21.51, "magnetic_order": "ferromagnetic", "kind_of_order_is_decided_in_this_method": false, "net_moment_μB_per_formula_unit": 1.57, "dimensions_of_bonding": 3, "is_polar": false, "nearest_neighbours_Å": {"Mg–Co": 2.98, "Mg–Mg": 3.03}, "neighbours": {"Mg1": "12 Mg (6 at 3.14 and 6 at 3.17 Å) [anticuboctahedron]", "Mg2": "12 Mg (3 at 3.09, 3 at 3.12 and 6 at 3.14 Å) [anticuboctahedron]", "Mg3": "12 Mg at 3.09 to 3.21 Å [anticuboctahedron]", "Mg4": "10 Mg at 3.03 to 3.18 Å and 2 Co at 3.14 Å [anticuboctahedron]", "Mg5": "1 Co at 2.98 Å and 11 Mg at 3.03 to 3.22 Å [anticuboctahedron]", "Co": "12 Mg (6 at 2.98 and 6 at 3.14 Å) [anticuboctahedron]"}, "lowest_mixture_of_other_formulas": [{"formula": "Mg", "share_of_atoms": 0.938}, {"formula": "Co", "share_of_atoms": 0.062}], "energy_above_that_mixture_meV_per_atom": 64}, "structure": {"cell": {"a": 6.28, "c": 10.074}, "sites": [["Mg", "1a", 0, 0, 0], ["Mg", "2h", "1/3", "2/3", 0.2467], ["Mg", "3j", 0.5018, 0.4982, 0], ["Mg", "3k", 0.4978, 0.5022, 0.5], ["Mg", "6n", 0.8377, 0.1623, 0.2618], ["Co", "1b", 0, 0, 0.5]], "relaxed_in": "r²SCAN", "before_relaxation": {"source": "a calculated one from the Alexandria database", "space_group": "P-6m2", "cell": {"a": 6.248, "c": 10.178}, "sites": [["Mg", "1a", 0, 0, 0], ["Mg", "2h", "1/3", "2/3", 0.2457], ["Mg", "3j", 0.5018, 0.4982, 0], ["Mg", "3k", 0.4975, 0.5025, 0.5], ["Mg", "6n", 0.839, 0.161, 0.2657], ["Co", "1b", 0, 0, 0.5]]}}, "notes_on_the_results": {"notes": ["Opposed spins lay about as low or lower in the rougher runs, and that order may not have been relaxed in the structure by which parallel spins then gained, so the kind of order isn't decided.", "A distortion to a lower symmetry strains the crystal by up to 0.5% and shifts atoms by up to 0.03 Å, which is averaged out in the structure that is given."]}, "run_times": {"relaxation_and_ground_state": ["The learned potential PET-OMat, first guess at the structure, which DFT may not use (16 atoms): 9 s on 4 vCPUs (AMD EPYC).", "r²SCAN single point (16 atoms, 48 k-points, spin-polarised): 46 s on 4 vCPUs (AMD EPYC).", "r²SCAN single point, 4 runs (spin-polarised): from 34 s (16 atoms, 192 k-points, light settings) to 86 s (16 atoms, 847 k-points) on 16 vCPUs (AMD EPYC), summing to 3.9 min.", "r²SCAN relaxation, 2 runs (16 atoms, spin-polarised, 4 steps): 76 s (144 k-points) and 3.6 min (847 k-points) on 16 vCPUs (AMD EPYC).", "r²SCAN single point (16 atoms, 196 k-points, light settings): 19 s on 4 vCPUs (AMD EPYC).", "r²SCAN single point, 6 runs (spin-polarised): from 44 s (32 atoms, 96 k-points, light settings) to 1.9 min (32 atoms, 320 k-points) on 16 vCPUs (AMD EPYC), summing to 7.1 min.", "r²SCAN relaxation, 2 runs (32 atoms, 60 k-points, spin-polarised): 60 s (5 steps) and 73 s (4 steps) on 16 vCPUs (AMD EPYC).", "r²SCAN single point with band energies (16 atoms, 640 k-points, bands at 126 k-points, spin-polarised): 72 s on 16 vCPUs (AMD EPYC).", "Together these used 5.2 vCPU-hours."]}}